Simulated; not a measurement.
{"formula": "CaMg2AsP", "space_group": "P3m1", "property": "large polarons", "method": {"name": "r²SCAN, by Fröhlich's model and Feynman's solution of it, from the band masses, the Born charges and the vibrations at Γ", "program": "dft", "known_error": "In our tests on six simple semiconductors and halides, the electrons' coupling lay within 20% of the value that follows from measurements in five (listed by Devreese, arXiv:cond-mat/0004497) and was half of it in CuCl (whose measured phonon we took from memory), and holes, edges of d or f bands and compounds of Pb, Bi or Po weren't tested."}, "notes": ["Spin–orbit coupling is left out. Where an edge is made of the levels of As, other than s levels, it can change that carrier's mass severalfold, and the other values change with the mass.", "Masses are in electron masses, at the polar phonons' energy from each band edge, and α is the Fröhlich coupling. The model leaves out short-range forces, which can trap a carrier whatever its α.", "The remaining notes are on the crystal's structure and ground state.", "The gap in r²SCAN is typically 20 to 30% too narrow, by our tests."], "structure": {"cell": {"a": 4.288, "c": 7.034}, "sites": [["Ca", "1a", 0, 0, 0], ["Mg", "1b", "1/3", "2/3", 0.3573], ["Mg", "1c", "2/3", "1/3", 0.626], ["As", "1b", "1/3", "2/3", 0.7464], ["P", "1c", "2/3", "1/3", 0.2509]], "relaxed_in": "r²SCAN", "starting_structure": "a calculated one from the Open Quantum Materials Database"}, "values": {"electron_frohlich_coupling": 0.941, "electron_polaron_binding_meV": 36, "electron_polaron_mass_m_e": 0.53, "hole_frohlich_coupling": 0.86, "hole_polaron_binding_meV": 33, "hole_polaron_mass_m_e": 0.55, "mean_longitudinal_polar_phonon_meV": 37}, "ground_state": {"method": "r²SCAN", "program": "dft", "energy_above_hull_meV_per_atom": 4, "magnetic_order": "none"}, "notes_on_the_results": {"notes": ["ε∞ is 7.34 and ε₀ is 13.7, and 1/ε∞ − 1/ε₀, as a mean over directions, is 0.0633. The longitudinal polar modes that screen most lie between 23 and 45 meV.", "Electrons, at M: the conductivity mass is 0.42, and α uses ⟨√m⟩² = 0.58. Summed over the polar modes, α is 0.94, and with a mean phonon of 37 meV the length √(ħ/2mω) is 13.2 Å. The polaron is bound by 35.5 meV, and its mass is 0.53. With the band's anisotropy, the coupling adds to the polaron's mass, to first order, as α = 1.33 would in a round band. By direction and band, the masses run from about 0.17 to 3.3 or more, so one mass stands for them only roughly.", "Holes, at Γ: the conductivity mass is 0.45, and α uses ⟨√m⟩² = 0.51. Summed over the polar modes, α is 0.86, and with a mean phonon of 37 meV the length √(ħ/2mω) is 14.1 Å. The polaron is bound by 32.6 meV, and its mass is 0.55. With the band's anisotropy, the coupling adds to the polaron's mass, to first order, as α = 1.16 would in a round band. By direction and band, the masses run from about 0.14 to 1.1 or more, so one mass stands for them only roughly.", "Each band within 0.12 eV of an edge is calculated out to 0.4 Å⁻¹ from it, and interpolated smoothly between the calculated directions. The conductivity mass is from the carriers' mean squared speed in those bands, by Boltzmann's weights. Their kT is set to two fifths of the phonons' energy, so that a parabolic band's current would be carried at that energy.", "For the coupling and the range of masses, a band is taken as a parabola in each direction, which understates α and the polaron's mass where it flattens further out. Where it doesn't reach the phonons' energy, the parabola is fitted where it comes nearest to that, and is rough. In the coupling, a split-off band counts by its Boltzmann factor at 300 K, or is left out if it's over 0.04 eV away and flat in some direction. A polaron's mass is the conductivity mass times the factor that Feynman's whole solution gives for the ellipsoid that best fits its band."]}, "run_times": {"this_property": ["r²SCAN DFPT Γ-point phonons, permittivity and Born charges with their ground state (5 atoms, 196 k-points, further k-points of its own for the field's response): 16 s on 16 vCPUs (AMD EPYC).", "r²SCAN single point with band energies, 2 runs (5 atoms, 108 k-points): 9 s (bands at 98 k-points) and 9 s (bands at 56 k-points) on 4 vCPUs (Intel Xeon).", "Together these used 5.5 vCPU-minutes."]}}